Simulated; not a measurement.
{"formula": "YVO2(SeO3)2", "space_group": "Aem2", "property": "surface energy and band edges", "of": {"face": "(2 1 1)", "terminations": ["O, with O at 0.18 Å and O2Se at 0.79 Å beneath it as cut", "O, with 2 O at 0.52 Å beneath it as cut"]}, "method": {"name": "r²SCAN on a slab", "program": "dft"}, "notes": ["The cut parts a slightly buckled plane of atoms, and a face that ends in the whole plane can have very different values.", "The cut breaks 4.9 Y–O (2.31 to 2.44 Å), 3.7 V–O (1.87 to 2.43 Å) and 1.2 Se–O (1.71 Å) bonds per nm², for the two new faces together.", "The slab's two sides differ, so its energy and stress are their means, and any pair of numbers is in the order of the terminations.", "The slab is bare and stoichiometric. A learned potential (PET-OMat) chose its cut.", "The remaining notes are on the crystal's structure and ground state.", "The gap in r²SCAN is typically 20 to 30% too narrow, by our tests."], "caution": "Some of these results are doubtful; see the notes after them.", "structure": {"cell": {"a": 10.58, "b": 7.255, "c": 8.055}, "sites": [["Y", "4a", 0, 0, 0], ["V", "4b", 0.5, 0, 0.0095], ["Se", "4c", 0.2021, 0.25, 0.311], ["Se", "4c", 0.2738, 0.25, 0.8523], ["O", "4b", 0.5, 0, 0.2079], ["O", "4c", 0.1229, 0.25, 0.9269], ["O", "4c", 0.1375, 0.25, 0.5093], ["O", "4c", 0.4664, 0.25, 0.4711], ["O", "8d", 0.1122, 0.0697, 0.2433], ["O", "8d", 0.3242, 0.0626, 0.9665]], "relaxed_in": "r²SCAN", "starting_structure": "a measured one from the Crystallography Open Database", "slab": {"atoms": 120, "thickness_A": 18.9, "surface_cell": {"a": 5.42, "b": 15.15, "gamma": 85.7}}}, "values": {"mean_surface_energy_J_per_m2": null, "ionisation_energy_eV": null, "electron_affinity_eV": null}, "ground_state": {"method": "r²SCAN", "program": "dft", "energy_above_hull_meV_per_atom": 14, "magnetic_order": "none"}, "notes_on_the_results": {"notes": ["As cut, the slab has an electric field inside, from a polar cut or from charge that passes between its sides, and it wasn't relaxed. Another termination of this face needn't have one. Such a field tilts a slab's levels, and makes its energy depend on its thickness. So its figures are unreliable, and none is given as a value."], "on_the_method": {"known_error": "None applies, since it gives no value."}}, "run_times": {"this_property": ["The learned potential PET-OMat, first guess at the structure, which DFT may not use (24 atoms): 14 s on 4 vCPUs (AMD EPYC).", "The learned potential PET-OMat, screening and relaxations of candidate slabs, 6 runs (at most 128 atoms): from 2.2 min (1 face) to 11 min (12 faces) on 16 vCPUs (AMD EPYC), summing to 28 min.", "r²SCAN single point, 31 runs: from 17 s (96 atoms, 2 k-points, cell with vacuum) to 8.8 min (120 atoms, 40 k-points, cell with vacuum) on 16 vCPUs (AMD EPYC), summing to 85 min.", "r²SCAN single point, 7 runs (24 atoms): from 16 s (40 k-points) to 42 s (54 k-points) on 4 vCPUs, summing to 3.8 min.", "r²SCAN relaxation in a fixed cell, 7 runs (cell with vacuum): from 94 s (144 atoms, 4 k-points, 9 steps) to 5.2 min (120 atoms, 25 k-points, 6 steps) on 16 vCPUs (AMD EPYC), summing to 22 min.", "r²SCAN single point with band energies, 3 runs (cell with vacuum): from 3.3 min (144 atoms, 6 k-points, bands at 14 k-points) to 7.5 min (120 atoms, 64 k-points, bands at 15 k-points) on 16 vCPUs (AMD EPYC), summing to 14 min.", "r²SCAN single point with band energies, 2 runs (24 atoms, bands at 1 k-point): 21 s (32 k-points) and 30 s (75 k-points) on 4 vCPUs (AMD EPYC).", "HSE06 single point with band energies (24 atoms, 75 k-points, bands at 1 k-point): 75 s on 16 vCPUs (AMD EPYC).", "HSE06 single point, 2 runs (96 atoms, 2 k-points, cell with vacuum): 1.7 to 1.9 min each on 16 vCPUs (AMD EPYC).", "Together these used 41 vCPU-hours.", "These runs were for 10 cuts of its faces together."]}}